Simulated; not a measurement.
{"formula": "GaPaBr6", "space_group": "C2/m", "property": "effective masses", "method": {"name": "r²SCAN+rVV10 without spin–orbit coupling or phonons, as the bare bands' conductivity masses, averaged over each edge's carriers at 300 K", "program": "The DFT code and BoltzTraP2 26.3.1"}, "notes": ["A carrier's mass is the harmonic mean over directions.", "The distance to the next band is the least at one k-point, among the states within 0.1 eV of the edge.", "A density-of-states mass gives the effective density of states at 300 K, and can lie under the conductivity mass where a band isn't parabolic.", "Values are capped at 50 mₑ. A heavier mass is only rough, and the interpolation's noise can make it far too light.", "In reality an actinide's 5f bands are much changed by spin–orbit coupling and by correlation, which are left out, so the figures for any edge that is made of them are only a rough guide.", "Coordinates of k are in the reciprocal axes of the conventional cell.", "The remaining notes are on the crystal's structure and ground state.", "Few compounds of Pa have been made, so a missing competing phase is likelier than usual.", "Where empty 5f levels set the gap, that in r²SCAN+rVV10 can be far narrower than a hybrid functional's, and we haven't tested it against measurement.", "With spin–orbit coupling a gap in r²SCAN+rVV10 is usually too narrow, so it needn't be nearer the real one than the gap without."], "caution": "Some of these results are doubtful; see the notes after them.", "structure": {"cell": {"a": 7.246, "b": 11.393, "c": 7.058, "beta": 106.07}, "sites": [["Ga", "2a", 0, 0, 0], ["Pa", "2d", 0, 0.5, 0.5], ["Br", "4i", 0.2445, 0, 0.7153], ["Br", "8j", 0.2124, 0.3348, 0.7423]], "relaxed_in": "r²SCAN+rVV10", "starting_structure": "a calculated one from the Alexandria database"}, "values": {"electron_mass_mₑ": "over 50", "electron_masses_by_direction_mₑ": {"at 18° from a": "over 50", "along b": "over 50", "at 18° from the normal to the ab plane": "over 50"}, "electron_mass_within_layers_mₑ": "over 50", "electron_density_of_states_mass_mₑ": 34, "effective_density_of_conduction_states_at_300_K_per_cm3": 5.1e+21, "conduction_bottom_at": "zone-boundary point k = (0.5, 0.5, −0.5)", "distance_to_the_next_conduction_band_eV": 0.12, "hole_mass_mₑ": 0.96, "hole_masses_by_direction_mₑ": {"at 4° from [101]": 0.52, "at 5° from [10−1]": 0.89, "along b": 13}, "hole_mass_within_layers_mₑ": 0.65, "hole_density_of_states_mass_mₑ": 2.2, "effective_density_of_valence_states_at_300_K_per_cm3": 8.3e+19, "valence_top_at": "near k = (0, 0.26, 0.5)", "distance_to_the_next_valence_band_eV": 0.91}, "ground_state": {"method": "r²SCAN+rVV10", "program": "dft", "energy_above_hull_meV_per_atom": 53, "magnetic_order": "none"}, "notes_on_the_results": {"notes": ["Electrons, whose edge lies at the zone-boundary point k = (0.5, 0.5, −0.5): 470 mₑ at 18° from a, 570 along b and 640 at 18° from the normal to the ab plane, with a harmonic mean of 550. Within the layers the mass runs from 470 mₑ at 18° from a to 640 at 18° from the normal to the ab plane, with a harmonic mean of 540. Their density-of-states mass, with all bands and valleys, is 34.4 mₑ. At the edge's own wavevector, the next band lies 0.26 eV higher. Among the states within 0.1 eV of the edge, that vertical distance falls to about 0.12 eV.", "HSE06 puts the conduction bottom at Γ, so the electrons' masses may differ from these.", "With spin–orbit coupling the conduction bottom is at Γ, so the electrons' masses may differ from these."], "on_the_method": {"known_error": "We have no test on bands as narrow as its electrons', whose masses depend strongly on the functional, and whose real carriers often hop as small polarons."}}, "run_times": {"this_property": ["r²SCAN+rVV10 single point with band energies, 5 runs (8 atoms, 32 k-points): from 4 s (bands at 60 k-points) to 19 s (bands at 320 k-points) on 16 vCPUs, summing to 55 s.", "BoltzTraP2, band interpolation and Boltzmann transport (8 atoms, 6 bands, 576 irreducible k-points): 10 s on 4 vCPUs (Intel Xeon).", "Together these used 15 vCPU-minutes."]}}